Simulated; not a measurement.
{"material": "amorphous Mo₄₀Al₂₃Y₂₀Zr₁₇", "nominal_atomic_percent": {"Al": 23.0, "Mo": 40.0, "Y": 20.0, "Zr": 17.0}, "how_its_cells_were_made": "The learned potential PET-MAD-S 1.6 cooled 6 melts of about 100 atoms (starting temperature 2300 to 2700 K) at 26 to 30 K/ps, with its pressure corrected to DFT's, to 45% of their starting temperature, and then to 300 K in a few ps. VASP, in r²SCAN at one k-point, without spin, then relaxed each glass's atoms and volume at 0 K. So fast a quench leaves more disorder than a real glass has, and the composition may really crystallise or unmix.", "cell": "Number 6 of 6. One cell's values scatter about the glass's.", "atoms_in_the_cell": {"Al": 24, "Mo": 41, "Y": 20, "Zr": 17}, "structure": {"method": "A learned potential's quench, relaxed in r²SCAN by VASP.", "cubic_cell_side_angstrom": 12.729, "positions_angstrom": {"Al": [[11.24, 3.72, 3.66], [0.04, 11.69, 7.03], [11.49, 6.8, 6.99], [4.99, 3.7, 0.1], [9.22, 5.64, 8.28], [2.03, 7.66, 12.41], [4.33, 5.06, 8.56], [0.26, 9.09, 10.8], [8.21, 7.11, 11.72], [8.5, 0.15, 7.85], [5.94, 6.41, 5.07], [8.61, 2.31, 0.03], [7.5, 9.68, 10.95], [2.35, 1.46, 4.08], [1.66, 5.52, 7.4], [12.53, 6.53, 9.77], [7.62, 0.94, 5.58], [8.27, 5.19, 4.24], [8.15, 12.33, 12.32], [0.04, 2.58, 10.66], [2.45, 11.46, 0.88], [6.08, 3.82, 3.57], [10.72, 0.45, 11.68], [7.66, 7.57, 3.33]], "Mo": [[3.64, 8.26, 4.37], [9.85, 2.29, 6.19], [3.8, 1.08, 0.14], [2.68, 5.3, 0.83], [7.29, 10.11, 8.19], [12.16, 12.24, 1.2], [9.12, 9.76, 3.76], [0.36, 9.86, 0.71], [12.32, 1.14, 3.07], [10.24, 4.64, 5.95], [3.84, 7.13, 6.58], [3.39, 9.11, 1.87], [1.15, 7.41, 5.69], [1.75, 4.46, 9.81], [11.78, 5.1, 1.45], [2.86, 10.05, 11.45], [3.59, 5.3, 11.22], [9.13, 3.02, 8.44], [1.32, 0.98, 8.82], [8.48, 10.69, 6.04], [9.38, 11.53, 9.91], [4.3, 9.51, 7.33], [3.83, 2.87, 2.28], [9.7, 12.05, 1.78], [4.12, 12.49, 2.64], [5.65, 9.56, 2.51], [4.22, 10.8, 4.46], [10.36, 10.76, 7.69], [2.14, 2.91, 12.4], [1.91, 9.61, 6.35], [11.89, 11.23, 9.68], [0.12, 5.24, 5.18], [11.11, 9.89, 2.33], [12.67, 9.0, 8.03], [4.92, 10.1, 9.82], [6.75, 12.15, 9.93], [6.1, 1.49, 11.44], [8.53, 1.53, 10.28], [3.9, 2.87, 10.43], [1.63, 1.09, 1.61], [0.6, 5.05, 12.15]], "Y": [[10.35, 4.43, 11.05], [1.08, 7.4, 2.63], [5.13, 7.93, 12.04], [2.99, 2.75, 7.25], [2.7, 7.7, 9.33], [5.11, 6.34, 2.09], [0.1, 2.17, 5.84], [11.26, 7.38, 0.06], [6.95, 4.46, 10.52], [1.22, 11.03, 3.62], [8.49, 5.11, 1.24], [6.99, 4.17, 6.63], [5.39, 11.24, 0.04], [6.38, 7.37, 8.69], [9.94, 8.35, 9.43], [6.03, 1.95, 8.39], [8.87, 2.19, 3.19], [10.69, 6.88, 3.6], [3.31, 4.91, 4.62], [10.47, 12.41, 4.88]], "Zr": [[1.98, 10.77, 8.98], [5.74, 11.91, 6.94], [7.14, 11.79, 3.36], [6.28, 9.19, 5.37], [10.47, 10.35, 12.21], [6.27, 1.57, 1.62], [11.2, 1.01, 8.69], [8.72, 7.6, 6.16], [1.14, 3.75, 2.6], [11.5, 9.34, 5.51], [2.7, 12.43, 6.45], [1.0, 12.72, 11.46], [3.89, 0.07, 9.84], [8.13, 9.27, 1.14], [5.04, 1.35, 4.64], [11.66, 2.53, 0.74], [11.96, 4.1, 8.16]]}}, "density": {"method": "The volume that VASP's r²SCAN gave after the learned potential's quench.", "known_error": "Against 31 measured amorphous metals it was 3% high on average, and its root-mean-square error in a change was 9%.", "g_per_cm3": 6.37}, "resistivity": {"method": "Calculated by the Kubo–Greenwood formula, in r²SCAN without spin, by our plane-wave PAW DFT code, at 500 eV on a shifted 3×3×3 mesh. The formula's delta function is broadened to a half-width of 0.1 eV at 1/e of its height. The conductivity is averaged over the axes. The structure is VASP's relaxed one, with no thermal motion, so the temperature enters only by the Fermi function. Spin–orbit coupling, localisation beyond the cell, and a real sample's impurities, voids and surfaces are left out.", "known_error": "It narrowly missed our bar on 93 measured amorphous metals with under 40% of Mn, Fe and Co. It was about 10% low on average, and the root-mean-square error of the logarithm was 26% (32% among films), against 53% for one constant. By a split made afterwards, the 71 that are based on transition metals give 21% against 28%, with 83% of clearly different pairs in the right order, where our bar is 85%. All ten that measure over 300 µΩ cm came out at 0.4 to 0.7 of that. Only one of the 93 held nitrogen, and none was a boride or phosphide of an early transition metal.", "cautions": ["Some of these results are doubtful; see the notes after them."], "at_300_k_microohm_cm": 171.0, "at_other_broadenings_microohm_cm": {"0.05 eV": 180.0, "0.2 eV": 168.0, "0.4 eV": 163.0}, "notes_on_the_results": {"cautions": ["In this cell, the program found no broadening at which the conductivity is level at 300 K.", "Among the checked alloys that were calculated at 100 to 200 µΩ cm, one constant did as well as this method (22%), so a small difference from another such alloy may not be real."]}}, "density_of_states": {"method": "Our sums over the same levels, in r²SCAN without spin, by our plane-wave PAW DFT code, each broadened by exp(−x²/s²) with s = 0.15 eV, and counting both spins.", "known_error": "It wasn't checked against measurements. A measured Sommerfeld coefficient is larger than the bare one, by the electrons' coupling to vibrations and spins.", "at_the_fermi_level_per_ev_and_atom": 0.78}, "run_times": ["r²SCAN ground state and Kubo–Greenwood sums in our DFT code (102 atoms): 320 s on 16 vCPUs (AMD EPYC)."]}